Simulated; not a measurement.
{"formula": "InGaTeO6", "space_group": "P-31c", "property": "Seebeck coefficient against doping and temperature", "of": {"carriers": "holes"}, "method": {"name": "Boltzmann equation at a constant relaxation time, on r²SCAN's bands with spin–orbit coupling", "program": "The DFT code and BoltzTraP2 26.3.1", "known_error": "In our only tests with gaps over 1 eV in r²SCAN, on three oxides and TiCoSb, whose gaps reach 2.2 eV, it fell short of all 14 measured coefficients, typically by a third. Our checks add no k-points between the lines that a note describes, so a value can occasionally be off by several times what they show, above all where many bands cross near an edge, as in a supercell."}, "notes": ["Each mass is that of one parabolic band with as many holes and the same conductivity or Seebeck coefficient.", "The values without an axis are for grains of all orientations side by side.", "While one sign of carrier conducts, the coefficient depends on how the relaxation time changes with energy, and not on its length. The second set of values has scattering in proportion to the density of states, which in doped crystals missed measurements by more, nearly always falling short, and sometimes had the wrong sign.", "Doping only moves the Fermi level in the static crystal's bands, which is crude at 10²¹ per cm³. Phonon drag and polarons are left out, and whether the crystal can be so doped or so heated isn't calculated.", "The remaining notes are on the crystal's structure and ground state.", "The gap of an oxide of Zn, Cd, In or tetravalent Sn in r²SCAN is often half the real one."], "caution": "Some of these results are doubtful; see the notes after them.", "structure": {"cell": {"a": 5.081, "c": 9.195}, "sites": [["In", "2b", 0, 0, 0], ["Ga", "2c", "1/3", "2/3", 0.25], ["Te", "2d", "2/3", "1/3", 0.25], ["O", "12i", 0.0073, 0.36, 0.6351]], "relaxed_in": "r²SCAN", "starting_structure": "a calculated one from the Alexandria database"}, "values": {"net_doping_per_cm3": [1e+18, 1e+19, 1e+20, 1e+21], "seebeck_coefficient_microvolt_per_K": {"300 K": [826, 628, 430, 235], "600 K": [897, 699, 501, 303], "900 K": [926, 727, 529, 330]}, "seebeck_coefficient_with_scattering_by_density_of_states_microvolt_per_K": {"300 K": [807, 609, 411, 220], "600 K": [905, 706, 508, 313], "900 K": [940, 742, 544, 346]}, "seebeck_coefficient_by_axis_microvolt_per_K": {"a": {"300 K": [833, 634, 436, 237], "600 K": [894, 696, 497, 299], "900 K": [929, 731, 532, 334]}, "c": {"300 K": [824, 626, 428, 234], "600 K": [899, 700, 502, 305], "900 K": [924, 726, 527, 329]}}, "conductivity_over_relaxation_time_1e18_per_ohm_m_s": {"300 K": [0.0042, 0.042, 0.42, 4.0], "600 K": [0.0035, 0.035, 0.35, 3.4], "900 K": [0.0032, 0.032, 0.32, 3.2]}, "conductivity_over_relaxation_time_by_axis_1e18_per_ohm_m_s": {"a": {"300 K": [0.0019, 0.019, 0.19, 1.9], "600 K": [0.0016, 0.016, 0.16, 1.5], "900 K": [0.0014, 0.014, 0.14, 1.4]}, "c": {"300 K": [0.0088, 0.088, 0.87, 8.3], "600 K": [0.0073, 0.073, 0.73, 7.2], "900 K": [0.0068, 0.068, 0.68, 6.7]}}, "fermi_level_below_the_valence_band_top_eV": {"300 K": [-0.2, -0.14, -0.08, -0.01], "600 K": [-0.44, -0.32, -0.2, -0.08], "900 K": [-0.69, -0.51, -0.33, -0.15]}, "conductivity_mass_in_electron_masses": {"300 K": [6.7, 6.7, 6.7, 7.1], "600 K": [8.1, 8.1, 8.1, 8.2], "900 K": [8.8, 8.8, 8.8, 8.8]}, "seebeck_mass_in_electron_masses": {"300 K": [13, 13, 13, 13], "600 K": [11, 11, 11, 11], "900 K": [9.5, 9.5, 9.5, 9.3]}, "highest_power_factor_over_relaxation_time_1e10_W_per_m_K2_s": {"300 K": 22, "600 K": 32, "900 K": 35}, "doping_at_that_power_factor_per_cm3": {"300 K": 1e+21, "600 K": 1e+21, "900 K": 1e+21}, "seebeck_coefficient_at_that_power_factor_microvolt_per_K": {"300 K": 235, "600 K": 303, "900 K": 330}, "gap_of_these_bands_eV": 2.29}, "ground_state": {"method": "r²SCAN", "program": "dft", "energy_above_hull_meV_per_atom": 14, "magnetic_order": "none"}, "notes_on_the_results": {"notes": ["The holes are so heavy that they may hop rather than move in bands, which the calculation assumes.", "The bands have a gap of 2.29 eV, against a gap of 2.28 eV without spin–orbit coupling.", "Within 0.3 eV of their top, the valence bands have maxima at M (one valley), at a point near k = (0.55, −0.27, 0.19) (2 valleys, 0.06 eV lower), at a point near k = (0.67, −0.33, 0.35) (2 valleys, 0.09 eV lower), at a point near k = (0.13, 0, 0) (one valley, 0.16 eV lower) and further off at other points. Here k is in the reciprocal axes of the conventional cell. Valleys with a barrier of under 15 meV between them count as one. Where two bands cross, the interpolation can make the crossing look like a valley.", "The sums count the calculated bands' states within 1.2 eV of the band edges, with BoltzTraP2's limit on the Fermi function's argument (fd._FD_XMAX) set to 60. For the second set, our script finds the mean squared velocity at each energy in bins of 0.005 meV, on up to eight randomly shifted k-meshes.", "BoltzTraP2 interpolated the bands from 371 k-points that symmetry leaves distinct, and misses further points near the edges by about 1 meV. The crystal's lattice planes lie up to 9.2 Å apart, so each k-point near a band edge was put on a line of 16 across the zone, at right angles to those planes. As a check, the sums were repeated with lines of half as many, and with a Fourier series that is smoother from one line to the next, each time with other random shifts. That changes the given tables of Seebeck coefficients and conductivities by 5% or less, with a coefficient's size taken as at least 86 μV/K and at most 500.", "The highest power factor is sought among the dopings of 10¹⁷ to 10²¹ per cm³ that give the coefficient the carriers' own sign, and leave the Fermi level within 0.5 eV of the gap. At 300, 600 and 900 K it is still rising at one of those limits."]}, "run_times": {"this_property": ["r²SCAN+SOC single point with band energies, 3 runs (18 atoms, 48 k-points): from 7 s (bands at 15 k-points) to 18 s (bands at 104 k-points) on 16 vCPUs (AMD EPYC), summing to 33 s.", "r²SCAN+SOC single point with band energies, 2 runs (18 atoms, 48 k-points): 71 s (bands at 132 k-points) and 71 s (bands at 131 k-points) on 16 vCPUs (Intel Xeon).", "BoltzTraP2, band interpolation and Boltzmann transport, 3 runs (18 atoms, 16 bands): from 26 s to 31 s (both of those: 371 irreducible k-points) on 4 vCPUs (AMD EPYC), summing to 86 s.", "BoltzTraP2, band interpolation and search for valleys (18 atoms, 16 bands, 114 irreducible k-points): 3 s on 4 vCPUs (AMD EPYC).", "Together these used 53 vCPU-minutes."]}}